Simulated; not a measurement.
{"formula": "Mg2Ir2Si", "space_group": "P4/mbm", "property": "optical response and colour of a metal", "method": {"name": "r²SCAN", "program": "dft", "known_error": "In our tests on 21 metals, its reflectance near 633 nm missed the measured one by 4 percentage points in the median, but by 19 to 28 in copper, TiN and AuAl₂, and in an earlier test by 38 in VN."}, "notes": ["The spectrum is that of independent particles, without local fields or spin–orbit coupling. The free electrons' damping isn't calculated, but taken as 0.1 eV. The transitions between bands are smeared by 0.1 eV, and their lifetimes, which would smooth peaks and dips, are left out.", "A reflectance is a flat surface's at normal incidence, and the colour is that of its mirror reflection in daylight. They and ε are means over polarisations. The film is free-standing and has that mean ε, and the sunlight is AM1.5G. The sphere is far smaller than the wavelength, and a value for a range is a mean over photon energy.", "The lowest plasmon is taken as the first energy at which ε₁ rises through zero with an ε₂ under 2, or under 5 if that zero is sharp. The strongest peak of energy loss can lie far higher. Over 8 eV ε₁ often grazes zero, so the plasmon can be many eV wide, and another zero could have counted. Its energy hasn't been tested against measurement."], "values": {"unscreened_plasma_energy_of_free_electrons_eV": 4.79, "least_unscreened_plasma_energy_over_polarisations_eV": 3.35, "polarisation_of_plasmon_and_onset": "along c", "lowest_plasmon_eV": 14.33, "interband_onset_eV": null, "reflectance_percent": {"450 nm": 48, "550 nm": 53, "633 nm": 51, "650 nm": 52}, "permittivity_at_633_nm": {"ε1": 12, "ε2": 9.7}, "interband_ε2": {"0.5 eV": 23, "0.75 eV": 13, "1 eV": 6.8, "1.25 eV": 4.5, "1.5 eV": 4.3, "2 eV": 9.9, "3 eV": 15, "5 eV": 9.4}, "colour_CIELAB": {"L*": 77, "a*": -4, "b*": 4, "C*": 5}, "sunlight_absorbed_by_an_opaque_piece_percent": 48, "daylight_through_a_10_nm_film_percent": 32, "width_of_hyperbolic_range_eV": 0.86, "absorption_of_a_small_sphere_in_water_um2_per_um3": {"400 to 700 nm": 20, "700 to 1350 nm": 4.3}, "mean_interband_ε2_from_800_to_2500_nm": 9.0}, "structure": {"cell": {"a": 6.104, "c": 4.357}, "sites": [["Mg", "4g", 0.1645, 0.6645, 0], ["Ir", "4h", 0.3512, 0.8512, 0.5], ["Si", "2b", 0, 0, 0.5]], "relaxed_in": "r²SCAN", "starting_structure": "a calculated one from the Open Quantum Materials Database"}, "ground_state": {"method": "r²SCAN", "program": "dft", "energy_above_hull_meV_per_atom": 39, "magnetic_order": "none"}, "notes_on_the_results": {"notes": ["The free electrons' plasma energy is 4.79 eV (3.4 across c and 6.8 along c). The plasmon is given for light polarised along c, where the crystal conducts best. That polarisation's ε₁ first rises through zero at 3.10 eV, but with an ε₂ of 3.5 that is too damped to count as a plasmon. With such a loss a zero counts only if its width is under a fifth of its energy, and this one's width is 1.44 eV. The lowest zero that is sharp, or has little loss, is the plasmon at 14.33 eV.", "Up to 8 eV, the mean ε₂ of the transitions between bands has local peaks of 18 at 2.5 eV and 14 at 3.7 eV. For light polarised along c, the ε₂ of the transitions between bands is already over 1 at 0.3 eV, the lowest energy that is looked at, so no onset is given. A clear window, in which it stays under 1 just above the plasmon, is looked for only where the plasmon lies under 5 eV.", "At 633 nm, by axis, ε is 21 + 11i across c and −7.2 + 7.1i along c. Depending on the polarisation, it reflects 45% across c and 64% along c, a contrast of 19 points.", "Between 0.5 and 5 eV, a small sphere of it in water absorbs with its most prominent peak at 2.73 eV, where its cross-section for each volume is 29 μm² per μm³ and ε is −2.1 + 3.9i for the polarisation that absorbs most. By 5 eV that cross-section has risen further, to 43. The sphere's plasmon needs ε₁ near −3.5 and a small ε₂.", "From 1.10 eV to 1.96 eV the crystal is hyperbolic: ε₁ is negative for one polarisation and positive for another, and in both larger in size than ε₂. The loss matters least at 1.29 eV, where ε is 9.3 + 3.8i across c and −23 + 9.3i along c. Its lower end is set by the positive ε₁, and just beyond it ε is 4.4 + 4.5i across c. Its upper end is set by the negative ε₁, and just beyond it ε is −7.2 + 7.2i along c. The next widest such range is from 2.08 to 2.34 eV.", "The remaining notes are on the crystal's structure and ground state.", "The crystal lies 39 meV per atom above another structure of this formula, one from our own calculations in space group C2/m."]}, "run_times": {"this_property": ["r²SCAN single point with independent-particle optics (10 atoms, 350 k-points, 175-point k-mesh for the optics, 129 bands, k·p interpolation between the k-points): 1.8 min on 4 vCPUs (Intel Xeon)."]}}